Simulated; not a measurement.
{"formula": "ScMgPt6", "space_group": "P4/mmm", "property": "orbital make-up of the electronic states", "method": {"name": "r²SCAN, with Löwdin's projections of the states", "program": "our DFT code", "known_error": "In our tests on 61 crystals, our DFT code and VASP agreed within 0.05 eV on a centre and 1 point on a share nine times in ten, but another choice of orbitals often changes a share by 10 to 60% of itself, and typically moves a centre by 0.1 eV, or by 0.3 for an early metal's d and 0.7 for a metal's p."}, "notes": ["Our DFT code projects the states on free atoms' orbitals, made orthogonal by Löwdin's method, and our own script averages over energy, so counts and shares are approximate.", "A shell's centre is the mean energy of the middle 80% of its filled states, over all its element's atoms, and its marks are the means around their 10% and 90% points. Its count includes its share of the bonds, so a formally empty shell has one too.", "Energies are from the Fermi level, and states are counted down to −12 eV, or −17 for Sc 3d. A shell may have gaps between its marks, so its centre is a mean and needn't be a level. Weight in a distant band can pull a mark far out, and the centre too.", "Densities of states are of both spins, and are converged to about 5%, except beside narrow peaks and in dips. Those at the Fermi level are averaged over about 0.1 eV, so beside a steep edge they take in its tail.", "The rest of the states lies in shells that aren't named, such as most elements' outer s, or in no orbital, as between the atoms. Most metals' empty p shells aren't projected on, so their neighbours' counts and shares take in part of that weight.", "The d shell of Sc is wide enough to take in part of the neighbours' states, so its weight in the filled states and at the Fermi level can be too high.", "These states are calculated without spin–orbit coupling, which would split Pt 5d."], "structure": {"cell": {"a": 3.958, "c": 7.884}, "sites": [["Sc", "1a", 0, 0, 0], ["Mg", "1b", 0, 0, 0.5], ["Pt", "1c", 0.5, 0.5, 0], ["Pt", "1d", 0.5, 0.5, 0.5], ["Pt", "4i", 0, 0.5, 0.2526]], "relaxed_in": "r²SCAN", "starting_structure": "a calculated one from the Alexandria database"}, "values": {"filled_shells": {"Sc 3d": {"electrons_per_atom": 1.9, "centre_eV": -3.03, "lower_mark_eV": -5.8, "upper_mark_eV": -0.4}, "Pt 5d": {"electrons_per_atom": 9.0, "centre_eV": -3.34, "lower_mark_eV": -5.6, "upper_mark_eV": -1.1}}, "states_at_the_fermi_level_per_eV_per_atom": 0.82, "mean_states_per_eV_per_atom_in_ranges_from_the_fermi_level": {"−1.5 to 0 eV": 0.81, "−0.3 to 0 eV": 0.79, "0 to 0.3 eV": 0.7, "0 to 1.5 eV": 0.26}, "shares_at_the_fermi_level_percent": {"Pt 5d": 76, "Sc 3d": 5, "the rest": 19}, "states_at_the_fermi_level_per_eV_per_atom_of_its_element": {"Sc 3d": 0.34, "Pt 5d": 0.84}}, "ground_state": {"method": "r²SCAN", "program": "our DFT code", "energy_above_hull_meV_per_atom": 0, "magnetic_order": "none"}, "notes_on_the_results": {"notes": ["Within 1.5 eV of the Fermi level the density of states, per eV and atom and averaged over about 0.1 eV, is highest (1.32) at the lower end of that range. Within 1.5 eV of the Fermi level it is lowest (0.063) at +1.25 eV."]}, "run_times": {"this_property": ["Our DFT code, r²SCAN single point with density of states (8 atoms, 405 k-points, 2,601-point k-mesh for the density of states): 13 s on 16 vCPUs (AMD EPYC)."]}}